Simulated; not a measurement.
{"formula": "PdTiSe2", "space_group": "C2/m", "property": "refractive index and optical absorption", "method": {"name": "r²SCAN+rVV10 by independent particles, moved to HSE06's gap, without excitons, local fields, phonons or spin–orbit coupling", "program": "dft", "known_error": "In our tests on 54 crystals with direct gaps over 1.2 eV, it missed the refractive index measured below the gap by 3% on average, while Abbe numbers were about a quarter too high, and absorption near the edge was often only half the measured."}, "notes": ["Local fields would lower the index and the absorption most for light polarised perpendicular to its layers. In our tests on four layered semiconductors, that index less the one within the layers was 0.2 to 0.6 too high, so a large birefringence may be half the real one, and a small one many times too small or of the wrong sign.", "The onsets share the error of HSE06's gap. In our tests on nine compounds of Pd, Pt or Ir without moments, none an oxide, fluoride or chloride, HSE06 missed the measured gap by 0.3 eV on average, either way.", "Coordinates of k are in the reciprocal axes of the conventional cell."], "caution": "The crystal's structure or ground state is in some doubt; see the notes after the results.", "structure": {"cell": {"a": 15.15, "b": 3.512, "c": 6.545, "beta": 94.9}, "sites": [["Pd", "4i", 0.1923, 0, 0.0921], ["Ti", "4i", 0.3449, 0, 0.589], ["Se", "4i", 0.0538, 0, 0.259], ["Se", "4i", 0.1903, 0, 0.7033]], "relaxed_in": "r²SCAN+rVV10", "starting_structure": "a calculated one from the Alexandria database"}, "values": {"refractive_index_at_long_wavelengths": 3.99, "electronic_permittivity": 15.9, "refractive_index_at_589_nm": 3.49, "refractive_index_at_589_nm_by_polarisation": {"at 26° from c": 3.73, "along b": 3.39, "at 21° from a": 3.47}, "birefringence_at_long_wavelengths": 0.932, "birefringence_at_589_nm": 0.337, "abbe_number": null, "onset_of_direct_absorption_at_1_per_μm_eV": 1.19, "onset_above_band_gap_eV": 0.07, "onset_of_direct_absorption_at_10_per_μm_eV": 1.23, "direct_absorption_at_589_nm_per_μm": 50, "efficiency_of_an_ideal_solar_cell_0.5_μm_thick_by_direct_absorption_percent": 30.7}, "ground_state": {"method": "r²SCAN+rVV10", "program": "dft", "energy_above_hull_meV_per_atom": 149, "magnetic_order": "none"}, "notes_on_the_results": {"notes": ["Every transition is moved up by 0.45 eV, which makes the least direct gap 1.19 eV, as in HSE06. The band gap in HSE06 is 1.12 eV, and without phonons nothing is absorbed between the two.", "The transition across r²SCAN+rVV10's least direct gap, at a point near k = (0.78, 0.43, 0.4), is weak: its Kane energy 2|p|²/m is 0.89 eV, as a mean over polarisations. No transition at that point up to 3.0 eV higher has a mean Kane energy of 1 eV. But absorption is strong just above that gap, so the transition across the least direct gap doesn't describe the edge.", "Some polarisation reaches 1 per μm at 1.19 eV, and at 1.31 eV all of them do, a spread of 0.12 eV. The first polarisation lies along b and the last at 29° from a, 90° apart.", "Up to 8 eV, the mean ε₂, smoothed by 0.1 eV, has peaks of 20 at 1.8 eV and 12 at 4.1 eV.", "Light of 589 nm lies above the direct gap, so the index there is the real part of a complex one, which we haven't tested and which can change fast with the wavelength. The mean index doesn't rise from 656 nm to 486, where it is 3.98 and 3.15, so it has no Abbe number.", "Sunlight (AM1.5G) offers 43.9 mA/cm² above the band gap of 1.12 eV, of which a film 500 nm thick on a mirror, with no reflection at its front, absorbs 40.7 by direct transitions. With only the radiative loss of a perfect absorber with that gap, a film's efficiency would be 30.7%.", "The remaining notes are on the crystal's structure and ground state.", "At its size, the gap in r²SCAN+rVV10 is typically 20 to 40% too narrow, by our tests, and can be under half the real one."]}, "run_times": {"this_property": ["HSE06 single point with band energies (8 atoms, 96 k-points, bands at 10 k-points): 30 s on 16 vCPUs (AMD EPYC).", "r²SCAN+rVV10 single point with independent-particle optics (8 atoms, 200 k-points, 100-point k-mesh for the optics, 116 bands, k·p interpolation between the k-points): 69 s on 4 vCPUs (AMD EPYC).", "r²SCAN+rVV10 single point with independent-particle optics (8 atoms, 200 k-points, 1 k-point for the optics, 33 empty bands): 32 s on 4 vCPUs (AMD EPYC).", "Together these used 15 vCPU-minutes."]}}